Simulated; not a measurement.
{"formula": "Ta2O5", "space_group": "C2/m", "property": "band gap under pressure", "method": {"name": "r²SCAN, from cells of slightly less and more volume with the shape and atoms relaxed, at 0 K", "program": "dft", "known_error": "In our tests of r²SCAN on nine mostly stiff crystals without moments, the gap's dE/d ln V was on average 1.0 eV from the measured one and its dE/dP 7 meV per GPa, though a soft crystal's error per GPa can be many times that."}, "notes": ["The slopes leave out spin–orbit coupling, which can change them.", "The remaining notes are on the crystal's structure and ground state.", "In a wide-gap oxide of Ti, V, Nb, Ta, Mo or W, the gap in r²SCAN is typically 0 to 15% below the measured edge of absorption, by our tests."], "caution": "The crystal's structure or ground state is in some doubt; see the notes after the results.", "values": {"gap_slope_with_pressure_meV_per_GPa": -110, "gap_slope_with_log_volume_eV": 1.94, "least_direct_gap_slope_with_log_volume_eV": 2.03, "hydrostatic_bulk_modulus_GPa": 17.7}, "structure": {"cell": {"a": 8.446, "b": 6.765, "c": 5.602, "beta": 130}, "sites": [["Ta", "4i", 0.2798, 0, 0.379], ["O", "2a", 0, 0, 0], ["O", "4f", 0.25, 0.25, 0.5], ["O", "4i", 0.4109, 0, 0.2143]], "relaxed_in": "r²SCAN", "starting_structure": "a calculated one from the Alexandria database"}, "ground_state": {"method": "r²SCAN", "program": "dft", "energy_above_hull_meV_per_atom": 152, "band_gap_eV": 3.69, "band_gap_with_spin_orbit_eV": 3.67, "magnetic_order": "none"}, "notes_on_the_results": {"notes": ["With 2% less and more volume (steps of 0.02 in ln V), and the shape and atoms relaxed, the pressure changes by +0.33 and −0.37 GPa, which is a bulk modulus of 17.7 GPa. Each 1% of volume changes a by 0.53%, b by −0.34% and c by 1.41%, and the angles too.", "The r²SCAN gap changes by −41 meV when squeezed and by +37 meV when stretched, so dE/d ln V is 1.94 eV and dE/dP is −109.6 meV per GPa.", "The least direct gap changes by −44 meV when squeezed and by +37 meV when stretched, so its dE/d ln V is 2.03 eV and its dE/dP is −114.6 meV per GPa.", "The remaining notes are on the crystal's structure and ground state.", "The crystal lies 152 meV per atom above another structure of this formula, one built by analogy with a form of Nb₂O₅, in space group C2/c."]}, "run_times": {"this_property": ["r²SCAN relaxation in a fixed cell, 9 runs (7 atoms, 7×7×7 k-mesh): from 6 s (1 step) to 13 s (4 steps) on 16 vCPUs (AMD EPYC), summing to 92 s.", "r²SCAN single point with band energies, 3 runs (7 atoms): from 9 s (72 k-points, bands at 76 k-points) to 12 s (72 k-points, bands at 73 k-points) on 4 vCPUs (AMD EPYC), summing to 32 s.", "Together these used 27 vCPU-minutes."]}}